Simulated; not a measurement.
{"formula": "BaNb2O6", "space_group": "Pbam", "property": "surface energy and band edges", "of": {"face": "(1 0 0)", "termination": "O, with O at 0.50 Å and O at 0.63 Å beneath it as cut"}, "method": {"name": "r²SCAN on a slab, with HSE06 for the band edges that are marked so", "program": "dft", "known_error": "In our tests on ten faces, ionisation energies were on average 0.4 eV off in HSE06 and 0.8 in r²SCAN, and up to 1.1 and 1.7 too low (MgO), and seven faces' affinities 0.3 and 0.4 eV off on average, and up to 0.9 and 1.2; the surface energy is untested."}, "notes": ["The band edges are the crystal's own, and leave out the face's states in the gap.", "The cut breaks 14.7 Ba–O (2.73 to 2.96 Å) and 4.9 Nb–O (2.14 Å) bonds per nm², for the two new faces together.", "The slab is bare and stoichiometric. A learned potential (PET-OMat) chose its cut and starting positions, from which r²SCAN relaxed it, with its middle held. A reconstruction may have been missed.", "The remaining notes are on the crystal's structure and ground state.", "A measured crystal that otherwise matches it is reported with a distortion to a lower symmetry, which the calculated one lacks.", "In a wide-gap oxide of Ti, V, Nb, Ta, Mo or W, the gap in r²SCAN is typically 0 to 15% below the measured edge of absorption, by our tests."], "structure": {"cell": {"a": 6.13, "b": 10.47, "c": 3.897}, "sites": [["Ba", "2a", 0, 0, 0], ["Nb", "4h", 0.0447, 0.3483, 0.5], ["O", "4g", 0.0925, 0.3483, 0], ["O", "4h", 0.1136, 0.8048, 0.5], ["O", "4h", 0.1955, 0.5397, 0.5]], "relaxed_in": "r²SCAN", "starting_structure": "a measured one from the Crystallography Open Database", "slab": {"atoms": 54, "thickness_A": 18.4, "surface_cell": {"a": 3.9, "b": 10.47, "gamma": 90.0}}}, "values": {"surface_energy_J_per_m2": 0.78, "ionisation_energy_eV": 6.48, "electron_affinity_eV": 3.39, "ionisation_energy_hse06_eV": 7.21, "electron_affinity_hse06_eV": 3.13, "gap_at_face_eV": 2.75, "filled_surface_states_above_valence_top_eV": 0.34, "tensile_surface_stress_averaged_over_directions_N_per_m": 2.1, "outer_atoms_move_out_from_slab_middle_A": {"O": -0.08}}, "ground_state": {"method": "r²SCAN", "program": "dft", "energy_above_hull_meV_per_atom": 0, "magnetic_order": "none"}, "notes_on_the_results": {"notes": ["The remaining notes are on the crystal's structure and ground state.", "The crystal's relaxation began in space group P2_1/c with 18 atoms in the primitive cell, and ended within 0.03 Å of the higher symmetry of space group Pbam."]}, "run_times": {"this_property": ["The learned potential PET-OMat, first guess at the structure, which DFT may not use (18 atoms): 8 s on 4 vCPUs (Intel Xeon).", "The learned potential PET-OMat, screening and relaxations of candidate slabs, 4 runs: from 69 s (at most 128 atoms, 1 face) to 11 min (at most 128 atoms, 13 faces) on 16 vCPUs (AMD EPYC), summing to 21 min.", "r²SCAN relaxation in a fixed cell, 6 runs (cell with vacuum): from 81 s (36 atoms, 10 k-points, 9 steps) to 14 min (180 atoms, 3 k-points, 9 steps) on 16 vCPUs, summing to 31 min.", "r²SCAN single point, 8 runs: from 8 s (36 atoms, 42 k-points) to 3.9 min (180 atoms, 6 k-points, cell with vacuum) on 16 vCPUs (AMD EPYC), summing to 7.2 min.", "r²SCAN single point, 4 runs: from 7 s (18 atoms, 48 k-points) to 26 s (36 atoms, 8 k-points, cell with vacuum) on 4 vCPUs (AMD EPYC), summing to 56 s.", "r²SCAN single point with band energies, 3 runs (cell with vacuum): from 61 s (72 atoms, 9 k-points, bands at 20 k-points) to 23 min (180 atoms, 6 k-points, bands at 17 k-points) on 16 vCPUs, summing to 30 min.", "r²SCAN single point with band energies, 2 runs (18 atoms, 30 k-points, bands at 1 k-point): 5 s each on 4 vCPUs (AMD EPYC).", "HSE06 single point with band energies (18 atoms, 30 k-points, bands at 3 k-points): 65 s on 16 vCPUs (Intel Xeon).", "HSE06 single point, 2 runs (36 atoms, cell with vacuum): 4.5 min (8 k-points) and 7.6 min (4 k-points) on 16 vCPUs.", "HSE06 single point (108 atoms, 2 k-points, cell with vacuum): 23 min on 32 vCPUs (AMD EPYC).", "Together these used 39 vCPU-hours.", "These runs were for 3 cuts of its faces together."]}}